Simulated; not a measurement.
{"formula": "LaAg2Si2", "space_group": "I4/mmm", "property": "phonon-limited electrical resistivity", "method": {"name": "Harmonic phonons and their coupling to the electrons by linear response in r²SCAN, without spin–orbit coupling, and then the Boltzmann equation, whose result our own script scales to the converged plasma energy", "program": "dft", "known_error": "In our tests it gave 0.35 to 1.6 times the measured resistivities of 37 compounds, and typically 0.85 times."}, "notes": ["The mesh of phonons stands for a supercell 12 Å wide. The electrons' smearing of 0.4 eV, with which the phonons were calculated, can hide a weak charge-density wave. For the sums over the Fermi surface, the phonons and their coupling were interpolated onto a much denser mesh.", "The resistivity that is given without an axis is the inverse of the conductivity's mean over directions, the mean free path is a mean too, and the plasma energy a root mean square.", "In our tests on 20 superconductors, λ in r²SCAN was typically 1.5 times the value inferred from experiment."], "caution": "Some of these results are doubtful; see the notes after them.", "values": {"resistivity_300K_microohm_cm": 15, "resistivity_by_axis_300K_microohm_cm": {"a": 15, "c": 15}, "resistivity_rise_300K_percent_per_K": 0.37, "resistivity_77K_microohm_cm": 2.2, "resistivity_of_8nm_wire_along_best_of_three_axes_300K_microohm_cm": 35, "current_weighted_mean_free_path_300K_nm": 15, "drude_lifetime_300K_fs": 18, "electronic_thermal_conductivity_by_wiedemann_franz_300K_W_per_m_K": 50, "plasma_energy_eV": 4.3, "plasma_energy_by_axis_eV": {"a": 4.4, "c": 4.2}, "root_mean_square_fermi_speed_1e6_m_per_s": 0.74, "states_of_both_spins_at_fermi_level_per_eV_per_atom": 0.26, "electron_phonon_coupling_lambda": 0.24, "transport_electron_phonon_coupling": 0.24, "phonon_energy_below_which_half_of_the_transport_coupling_lies_meV": 14, "phonon_energy_below_which_half_of_the_resistivity_at_77K_lies_meV": 12}, "structure": {"cell": {"a": 4.312, "c": 10.634}, "sites": [["La", "2a", 0, 0, 0], ["Ag", "4d", 0, 0.5, 0.25], ["Si", "4e", 0, 0, 0.39]], "relaxed_in": "r²SCAN", "starting_structure": "a measured one from the Crystallography Open Database"}, "ground_state": {"method": "r²SCAN", "program": "dft", "energy_above_hull_meV_per_atom": 0, "magnetic_order": "none"}, "notes_on_the_results": {"notes": ["In μΩ cm, the resistivity is 1207 times the transport coupling, λ_tr, over the square of the plasma energy in eV, times 0.94 for how fully 300 K excites the phonons, and times 0.99 for the rest: the current favours the states that scatter least, and the bands change within kT of the Fermi level. The rise with temperature and the value at 77 K are by Ziman's formula, which at 77 K lay 10 to 80% above the full Boltzmann equation in our tests.", "The wire is a square one along c, the best of three directions at right angles, whose walls scatter every electron diffusely. Wires in other directions may differ: in our two tests on cubic metals, they gave up to 7% more in NiAl, and about twice as much in ReO₃.", "The mean free path isn't scaled to the converged plasma energy, and its convergence with the mesh for the Fermi surface wasn't checked. With an eighth of the points on the mesh for the Fermi surface, the resistivity comes out within 1%, and the wire's differs by 5%. The full mesh's density of states is within 3% of the converged one. The phonons' own mesh wasn't refined. At q = (0.5, 0, 0.5) in the reciprocal axes of the cell that is given, where a distortion would double the primitive cell, the phonons are merely interpolated, so an instability there could be missed."]}, "run_times": {"this_property": ["r²SCAN single point, 2 runs (5 atoms): 5 s (128 k-points) and 10 s (864 k-points) on 4 vCPUs (AMD EPYC).", "r²SCAN relaxation (5 atoms, 400 k-points, 2 steps): 10 s on 4 vCPUs (AMD EPYC).", "r²SCAN DFPT electron–phonon coupling with its ground state, Boltzmann resistivity and Eliashberg equations (5 atoms, 432 k-points, 16-point q-mesh, 8,192-point fine k- and q-mesh): 43 min on 16 vCPUs (AMD EPYC).", "Together these used 11 vCPU-hours."]}}